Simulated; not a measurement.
{"formula": "Rb2ZnH4", "space_group": "Pnma", "property": "spin–orbit splittings at the band edges", "method": {"name": "r²SCAN with spin–orbit coupling", "program": "dft", "known_error": "In our tests on 11 semiconductors with no atom heavier than tellurium, r²SCAN's split-off energies were typically 5% under the measured ones (in Carrier and Wei, arXiv:cond-mat/0403409), while its gaps are usually too narrow, and its spin splittings have had only one test against measurement (Sakano et al., arXiv:1205.3005)."}, "notes": ["The bands, and so the gap, were made self-consistent with spin–orbit coupling, with no atom moved.", "The crystal has an inversion, which with time reversal keeps every level twofold, so no band's spins are split.", "Coordinates of k are in the reciprocal axes of the conventional cell.", "The remaining notes are on the crystal's structure and ground state.", "The gap in r²SCAN is typically 20 to 30% too narrow, by our tests."], "values": {"r²SCAN_gap_without_the_coupling_eV": 4.58, "r²SCAN_gap_with_the_coupling_eV": 4.58, "valence_top_at": "near k = (0, 0.21, 0.04)", "conduction_bottom_at": "near k = (0.24, 0, 0)", "valence_spin_splitting_meV": 0, "valence_spin_splitting_coefficient_α_eV_Å": 0, "conduction_spin_splitting_meV": 0, "conduction_spin_splitting_coefficient_α_eV_Å": 0}, "structure": {"cell": {"a": 8.142, "b": 5.997, "c": 10.55}, "sites": [["Rb", "4c", 0.0172, 0.25, 0.185], ["Rb", "4c", 0.3407, 0.25, 0.9045], ["Zn", "4c", 0.2578, 0.25, 0.5825], ["H", "4c", 0.1949, 0.25, 0.4337], ["H", "4c", 0.459, 0.25, 0.5937], ["H", "8d", 0.1835, 0.0261, 0.652]], "relaxed_in": "r²SCAN", "starting_structure": "a calculated one from the Materials Project"}, "ground_state": {"method": "r²SCAN", "program": "dft", "energy_above_hull_meV_per_atom": 0, "magnetic_order": "none"}, "notes_on_the_results": {"notes": ["Without the coupling, neither edge is a threefold level that lies clear of the other bands, so no split-off energy is given."]}, "run_times": {"this_property": ["r²SCAN+SOC single point with band energies (28 atoms, 24 k-points, with a search for the band edges over many further k-points): 14 s on 16 vCPUs (AMD EPYC)."]}}